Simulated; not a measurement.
{"series": "Ions by the loss of NtBu from M(NtBu), in the gas", "what_changes": "the central atom, M", "about": "These values are gathered from the members' own records, and the series may have further members that aren't given here. A pair of members is compared in the methods that have both. The methods disagree on it if two put it in opposite orders, each by more than any stated margin, and it's otherwise too close to tell if one is within that margin. Signs are counted likewise. A percentage is null where the mean size is within the margin. Agreement between methods doesn't show that they're right.", "quantities": [{"quantity": "the threshold at 0 K of dissociative attachment, with the electron on what is lost, in eV", "methods_and_checks": ["A threshold is the least energy that an electron has to bring for the parts at rest, with no barrier or resonance calculated, and a negative one means that the step gives out energy. Single points in PySCF, in a triple-zeta basis with diffuse functions (quadruple zeta for CCSD(T)), on ωB97X-D3(BJ) structures, with a shared spin–orbit shift and, unless the value is vertical, zero-point energy. A member may never have been made. Each ion has the lowest form that any start reached. Other isomers weren't searched for, and may lie lower. Thresholds of attachment aren't checked against measurements."], "members": [{"member": "e⁻ + Nb(NtBu) → Nb + NtBu⁻", "note": "ωB97M-V is 0.45 eV from CCSD(T) for this value, so the main value is unsure.", "ωB97M-V": 4.76, "PBE0-D3(BJ)": 4.89, "r²SCAN-D4": 4.8, "B2GP-PLYP-D3(BJ)": 5.35, "CCSD(T)": 5.21}, {"member": "e⁻ + Ta(NtBu) → Ta + NtBu⁻", "note": "ωB97M-V is 0.36 eV from CCSD(T) for this value, so the main value is unsure. One determinant may give only part of the spin–orbit lowering of the free Ta, so thresholds that produce it may be too high.", "ωB97M-V": 5.23, "PBE0-D3(BJ)": 5.48, "r²SCAN-D4": 5.43, "B2GP-PLYP-D3(BJ)": 5.8, "CCSD(T)": 5.59}, {"member": "e⁻ + Mo(NtBu) → Mo + NtBu⁻", "note": "The methods disagree on the spin of Mo(NtBu): the quintet is lower in PBE0-D3(BJ) and r²SCAN-D4, by up to 0.35 eV. The relaxed Mo(NtBu) is taken as the triplet in every method. ωB97M-V is 0.37 eV from CCSD(T) for this value, so the main value is unsure. Its own record has more doubts.", "ωB97M-V": 3.05, "PBE0-D3(BJ)": 2.77, "r²SCAN-D4": 2.58, "B2GP-PLYP-D3(BJ)": 3.49, "CCSD(T)": 3.43}, {"member": "e⁻ + W(NtBu) → W + NtBu⁻", "note": "In the reference determinant of B2GP-PLYP-D3(BJ), W(NtBu) is a mixture of spins (⟨S²⟩ is 2.31, against 2.00 for a pure triplet), which makes B2GP-PLYP-D3(BJ) less sure. The quintet of W lies too close to its septet to be sure of its spin.", "ωB97M-V": 5.08, "PBE0-D3(BJ)": 4.77, "r²SCAN-D4": 4.6, "B2GP-PLYP-D3(BJ)": 5.58, "CCSD(T)": 5.25}], "agreement": {"margin": 0.05, "all methods": {"on_each_member's_sign": {"agree": 4, "disagree": 0}, "on_each_pair's_order": {"agree": 5, "disagree": 1}}, "PBE0-D3(BJ) against ωB97M-V": {"on_each_member's_sign": {"agree": 4, "disagree": 0}, "on_each_pair's_order": {"agree": 5, "disagree": 1}, "mean_difference": -0.0525, "mean_absolute_difference_as_percent_of_the_mean_size": 5.4, "mean_absolute_difference_in_changes_between_members_as_percent_of_their_mean_size": 30.5}, "r²SCAN-D4 against ωB97M-V": {"on_each_member's_sign": {"agree": 4, "disagree": 0}, "on_each_pair's_order": {"agree": 5, "disagree": 1}, "mean_difference": -0.178, "mean_absolute_difference_as_percent_of_the_mean_size": 6.6, "mean_absolute_difference_in_changes_between_members_as_percent_of_their_mean_size": 37.2}, "B2GP-PLYP-D3(BJ) against ωB97M-V": {"on_each_member's_sign": {"agree": 4, "disagree": 0}, "on_each_pair's_order": {"agree": 6, "disagree": 0}, "mean_difference": 0.525, "mean_absolute_difference_as_percent_of_the_mean_size": 11.6, "mean_absolute_difference_in_changes_between_members_as_percent_of_their_mean_size": 7.6}, "CCSD(T) against ωB97M-V": {"on_each_member's_sign": {"agree": 4, "disagree": 0}, "on_each_pair's_order": {"agree": 5, "disagree": 0, "too_close_to_tell": 1}, "mean_difference": 0.34, "mean_absolute_difference_as_percent_of_the_mean_size": 7.5, "mean_absolute_difference_in_changes_between_members_as_percent_of_their_mean_size": 12.5}}}, {"quantity": "the threshold at 0 K of dissociative ionisation, in eV", "methods_and_checks": ["A threshold is the least energy that an electron has to bring for the parts at rest, with no barrier or resonance calculated, and a negative one means that the step gives out energy. Single points in PySCF, in a triple-zeta basis with diffuse functions (quadruple zeta for CCSD(T)), on ωB97X-D3(BJ) structures, with a shared spin–orbit shift and, unless the value is vertical, zero-point energy. A member may never have been made. Each ion has the lowest form that any start reached. Other isomers weren't searched for, and may lie lower. The check that follows covers only the members that are marked as within it. On 16 measured thresholds of dissociative ionisation (of halomethanes, three hydrides and three carbonyls), ωB97M-V is off by a mean of 0.25 eV (2.1%), which passes the limit of 3% that was set beforehand, as do its trends."], "members": [{"member": "e⁻ + Nb(NtBu) → Nb⁺ + NtBu + 2 e⁻", "note": "ωB97M-V is 0.67 eV from CCSD(T) for this value, so the main value is unsure. CCSD(T) is unsure, since its triples move it by 0.75 eV for this value. Its own record has more doubts.", "ωB97M-V": 11.63, "PBE0-D3(BJ)": 11.97, "r²SCAN-D4": 12.16, "B2GP-PLYP-D3(BJ)": 12.25, "CCSD(T)": 12.3}, {"member": "e⁻ + Ta(NtBu) → Ta⁺ + NtBu + 2 e⁻", "note": "CCSD(T) is unsure, since its triples move it by 0.77 eV for this value. One determinant may give only part of the spin–orbit lowering of the free Ta⁺, so thresholds that produce it may be too high.", "ωB97M-V": 13.22, "PBE0-D3(BJ)": 13.08, "r²SCAN-D4": 12.97, "B2GP-PLYP-D3(BJ)": 13.65, "CCSD(T)": 13.55}, {"member": "e⁻ + Mo(NtBu) → Mo⁺ + NtBu + 2 e⁻", "note": "The methods disagree on the spin of Mo(NtBu): the quintet is lower in PBE0-D3(BJ) and r²SCAN-D4, by up to 0.35 eV. The relaxed Mo(NtBu) is taken as the triplet in every method. ωB97M-V is 0.59 eV from CCSD(T) for this value, so the main value is unsure. Its own record has more doubts.", "ωB97M-V": 10.25, "PBE0-D3(BJ)": 10.16, "r²SCAN-D4": 10.34, "B2GP-PLYP-D3(BJ)": 10.7, "CCSD(T)": 10.84}, {"member": "e⁻ + W(NtBu) → W⁺ + NtBu + 2 e⁻", "note": "CCSD(T) is unsure, since its triples move it by 0.84 eV for this value. In the reference determinant of B2GP-PLYP-D3(BJ), W(NtBu) is a mixture of spins (⟨S²⟩ is 2.31, against 2.00 for a pure triplet), which makes B2GP-PLYP-D3(BJ) less sure.", "ωB97M-V": 12.94, "PBE0-D3(BJ)": 12.78, "r²SCAN-D4": 12.8, "B2GP-PLYP-D3(BJ)": 13.35, "CCSD(T)": 13.21}], "agreement": {"margin": 0.05, "all methods": {"on_each_member's_sign": {"agree": 4, "disagree": 0}, "on_each_pair's_order": {"agree": 6, "disagree": 0}}, "PBE0-D3(BJ) against ωB97M-V": {"on_each_member's_sign": {"agree": 4, "disagree": 0}, "on_each_pair's_order": {"agree": 6, "disagree": 0}, "mean_difference": -0.0125, "mean_absolute_difference_as_percent_of_the_mean_size": 1.5, "mean_absolute_difference_in_changes_between_members_as_percent_of_their_mean_size": 15.2}, "r²SCAN-D4 against ωB97M-V": {"on_each_member's_sign": {"agree": 4, "disagree": 0}, "on_each_pair's_order": {"agree": 6, "disagree": 0}, "mean_difference": 0.0575, "mean_absolute_difference_as_percent_of_the_mean_size": 2.1, "mean_absolute_difference_in_changes_between_members_as_percent_of_their_mean_size": 25.1}, "B2GP-PLYP-D3(BJ) against ωB97M-V": {"on_each_member's_sign": {"agree": 4, "disagree": 0}, "on_each_pair's_order": {"agree": 6, "disagree": 0}, "mean_difference": 0.477, "mean_absolute_difference_as_percent_of_the_mean_size": 4.0, "mean_absolute_difference_in_changes_between_members_as_percent_of_their_mean_size": 6.4}, "CCSD(T) against ωB97M-V": {"on_each_member's_sign": {"agree": 4, "disagree": 0}, "on_each_pair's_order": {"agree": 6, "disagree": 0}, "mean_difference": 0.465, "mean_absolute_difference_as_percent_of_the_mean_size": 3.9, "mean_absolute_difference_in_changes_between_members_as_percent_of_their_mean_size": 14.3}}}, {"quantity": "the threshold at 0 K of dissociative attachment, with the electron on what remains, in eV", "methods_and_checks": ["A threshold is the least energy that an electron has to bring for the parts at rest, with no barrier or resonance calculated, and a negative one means that the step gives out energy. Single points in PySCF, in a triple-zeta basis with diffuse functions (quadruple zeta for CCSD(T)), on ωB97X-D3(BJ) structures, with a shared spin–orbit shift and, unless the value is vertical, zero-point energy. A member may never have been made. Each ion has the lowest form that any start reached. Other isomers weren't searched for, and may lie lower. Thresholds of attachment aren't checked against measurements."], "members": [{"member": "e⁻ + Nb(NtBu) → Nb⁻ + NtBu", "note": "One determinant may give only part of the spin–orbit lowering of the free Nb⁻, so thresholds that produce it may be too high.", "ωB97M-V": 4.34, "PBE0-D3(BJ)": 4.6, "r²SCAN-D4": 4.61, "B2GP-PLYP-D3(BJ)": 4.91, "CCSD(T)": 4.68}, {"member": "e⁻ + Ta(NtBu) → Ta⁻ + NtBu", "note": "One determinant may give only part of the spin–orbit lowering of the free Ta⁻, so thresholds that produce it may be too high.", "ωB97M-V": 5.73, "PBE0-D3(BJ)": 5.54, "r²SCAN-D4": 5.49, "B2GP-PLYP-D3(BJ)": 6.25, "CCSD(T)": 5.94}, {"member": "e⁻ + Mo(NtBu) → Mo⁻ + NtBu", "note": "The methods disagree on the spin of Mo(NtBu): the quintet is lower in PBE0-D3(BJ) and r²SCAN-D4, by up to 0.35 eV. The relaxed Mo(NtBu) is taken as the triplet in every method. CCSD(T) is unsure, since its triples move it by 0.70 eV for this value. Its own record has more doubts.", "ωB97M-V": 2.72, "PBE0-D3(BJ)": 2.62, "r²SCAN-D4": 2.54, "B2GP-PLYP-D3(BJ)": 3.16, "CCSD(T)": 3.05}, {"member": "e⁻ + W(NtBu) → W⁻ + NtBu", "note": "In the reference determinant of B2GP-PLYP-D3(BJ), W(NtBu) is a mixture of spins (⟨S²⟩ is 2.31, against 2.00 for a pure triplet), which makes B2GP-PLYP-D3(BJ) less sure.", "ωB97M-V": 4.3, "PBE0-D3(BJ)": 4.21, "r²SCAN-D4": 4.19, "B2GP-PLYP-D3(BJ)": 4.81, "CCSD(T)": 4.47}], "agreement": {"margin": 0.05, "all methods": {"on_each_member's_sign": {"agree": 4, "disagree": 0}, "on_each_pair's_order": {"agree": 5, "disagree": 0, "too_close_to_tell": 1}}, "PBE0-D3(BJ) against ωB97M-V": {"on_each_member's_sign": {"agree": 4, "disagree": 0}, "on_each_pair's_order": {"agree": 5, "disagree": 0, "too_close_to_tell": 1}, "mean_difference": -0.03, "mean_absolute_difference_as_percent_of_the_mean_size": 3.7, "mean_absolute_difference_in_changes_between_members_as_percent_of_their_mean_size": 15.0}, "r²SCAN-D4 against ωB97M-V": {"on_each_member's_sign": {"agree": 4, "disagree": 0}, "on_each_pair's_order": {"agree": 5, "disagree": 0, "too_close_to_tell": 1}, "mean_difference": -0.065, "mean_absolute_difference_as_percent_of_the_mean_size": 4.7, "mean_absolute_difference_in_changes_between_members_as_percent_of_their_mean_size": 17.6}, "B2GP-PLYP-D3(BJ) against ωB97M-V": {"on_each_member's_sign": {"agree": 4, "disagree": 0}, "on_each_pair's_order": {"agree": 5, "disagree": 0, "too_close_to_tell": 1}, "mean_difference": 0.51, "mean_absolute_difference_as_percent_of_the_mean_size": 11.9, "mean_absolute_difference_in_changes_between_members_as_percent_of_their_mean_size": 4.4}, "CCSD(T) against ωB97M-V": {"on_each_member's_sign": {"agree": 4, "disagree": 0}, "on_each_pair's_order": {"agree": 5, "disagree": 0, "too_close_to_tell": 1}, "mean_difference": 0.262, "mean_absolute_difference_as_percent_of_the_mean_size": 6.1, "mean_absolute_difference_in_changes_between_members_as_percent_of_their_mean_size": 6.9}}}]}